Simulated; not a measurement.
{"formula": "LaOSe", "space_group": "Cmce", "property": "lattice thermal conductivity", "of": {"temperature_K": 600}, "method": {"name": "the phonons' Boltzmann equation with three-phonon, four-phonon and isotope scattering, and wave-like tunnelling between branches, on forces from r²SCAN", "program": "The DFT code, phono3py 4.13 and FourPhonon 1.3, with our own scripts for the force constants", "known_error": "In our test of r²SCAN near 300 K on 7 crystals with such strongly damped phonons, it was typically a factor of 1.4 from the measured value, and mostly too low."}, "notes": ["The crystal is taken as perfectly ordered, and any mixing of its elements on one kind of site, as in a solid solution, would usually lower the conductivity, and greatly if their masses differ widely.", "The conductivity is a mean over directions, for the perfect lattice as it is at 0 K, whether or not that survives to this temperature.", "The force constants were fitted to the forces in 118 randomly displaced supercells, with Born charges found by perturbation theory with r²SCAN.", "The strongest bonds set the cubic forces' share, which says little of a loosely held atom.", "The carriers' medians are weighted by the heat that each mode carries, and that of the free path needn't be the product of the other two. These medians follow whichever modes still carry the heat, so more scattering can raise them.", "The carriers' speed along a direction is only its part that way, and the figures that name no direction are of the mean.", "Branches are counted from the lowest at each wavevector.", "The phonons' mesh has 810 wavevectors, and a listed mode's share of the heat is that of all its equivalent wavevectors together. The modes nearest Γ also stand for the longer waves that the mesh misses, so their shares, and those of the lowest frequencies, depend on the mesh.", "Tunnelling between branches is in the conductivity, and is left out of the shares of the heat and of the medians.", "Wavevectors q are in the reciprocal axes of the conventional cell."], "caution": "Some of these results are doubtful; see the notes after them.", "structure": {"cell": {"a": 13.621, "b": 6.086, "c": 6.082}, "sites": [["La", "8d", 0.1666, 0, 0], ["O", "8e", 0.25, 0.2432, 0.25], ["Se", "8f", 0, 0.1385, 0.6392]], "relaxed_in": "r²SCAN", "starting_structure": "a calculated one, made by putting other elements into a structure from the Materials Project or the Crystallography Open Database and relaxing it with the learned potential PET-OMat"}, "values": {"conductivity_W_per_m_K": 1.5, "conductivity_by_axis_W_per_m_K": {"a": 0.87, "b": 1.8, "c": 1.7}, "isotopically_pure_conductivity_W_per_m_K": 1.5, "conductivity_in_100_nm_grains_W_per_m_K": 1.3, "conductivity_by_axis_within_one_100_nm_grain_W_per_m_K": {"a": 0.67, "b": 1.7, "c": 1.6}, "frequency_below_which_heat_is_carried_in_100_nm_grains_cm-1": {"50%": 67, "90%": 331}, "percent_of_heat_by_the_lowest_three_branches_in_100_nm_grains": 52, "lattice_thermal_diffusivity_mm2_per_s": 0.76, "isochoric_heat_capacity_MJ_per_m3_K": 1.92, "heat_carriers": {"median_free_path_nm": 3.3, "median_speed_km_per_s": 2.4, "median_lifetime_ps": 1.3, "percent_of_heat_capacity_that_carries_half_the_heat": 3.3}, "heat_carriers_along_the_best_direction": {"median_speed_km_per_s": 2.1, "median_lifetime_ps": 1.1, "percent_of_heat_capacity_that_carries_half_the_heat": 3.1}, "heat_carriers_along_the_worst_direction": {"median_speed_km_per_s": 1.9, "median_lifetime_ps": 5.7, "percent_of_heat_capacity_that_carries_half_the_heat": 0.18}, "frequency_below_which_heat_is_carried_cm-1": {"50%": 59, "90%": 320}, "percent_of_heat_by_frequency_cm-1": {"0 to 50": 40, "50 to 100": 30, "100 to 150": 8, "150 to 200": 2, "200 to 250": 0, "250 to 300": 7, "300 to 350": 7, "350 to 400": 2, "over 400": 4}, "percent_of_heat_by_branch": {"1": 17, "2": 24, "3": 16, "4": 5, "5": 2, "6": 3, "7 to 36": 34}, "modes_that_carry_the_most_heat": [{"branch": 3, "at": "q = (1/5, 0, 0)", "equivalent_wavevectors": 2, "frequency_cm-1": 22, "speed_km_per_s": 4.5, "lifetime_ps": 45, "percent_of_heat": 4.7}, {"branch": 3, "at": "q = (0, 0, 1/9)", "equivalent_wavevectors": 2, "frequency_cm-1": 30, "speed_km_per_s": 4.8, "lifetime_ps": 12, "percent_of_heat": 1.9}, {"branch": 1, "at": "q = (1/5, 1/9, 0)", "equivalent_wavevectors": 4, "frequency_cm-1": 20, "speed_km_per_s": 2.6, "lifetime_ps": 22, "percent_of_heat": 1.6}, {"branch": 1, "at": "q = (1/5, 0, 1/9)", "equivalent_wavevectors": 4, "frequency_cm-1": 20, "speed_km_per_s": 2.5, "lifetime_ps": 21, "percent_of_heat": 1.5}, {"branch": 2, "at": "q = (2/5, 1/9, 1/9)", "equivalent_wavevectors": 8, "frequency_cm-1": 34, "speed_km_per_s": 2.5, "lifetime_ps": 12, "percent_of_heat": 1.2}, {"branch": 3, "at": "q = (1/5, 0, 1/9)", "equivalent_wavevectors": 4, "frequency_cm-1": 36, "speed_km_per_s": 4.4, "lifetime_ps": 5.2, "percent_of_heat": 1.1}, {"branch": 3, "at": "q = (1/5, 1/9, 0)", "equivalent_wavevectors": 4, "frequency_cm-1": 36, "speed_km_per_s": 4.4, "lifetime_ps": 5.0, "percent_of_heat": 1.1}, {"branch": 1, "at": "q = (1/5, 1/9, 1/9)", "equivalent_wavevectors": 8, "frequency_cm-1": 25, "speed_km_per_s": 2.5, "lifetime_ps": 8.4, "percent_of_heat": 1.1}], "heat_capacity_weighted_anharmonic_linewidth_percent_of_frequency": 7.3, "cubic_forces_at_classical_thermal_displacements_percent_of_harmonic": 24, "four_phonon_percent_of_heat_carrying_phonons_scattering": 15, "tunnelling_percent_of_conductivity": 20}, "ground_state": {"method": "r²SCAN", "program": "dft", "energy_above_hull_meV_per_atom": 29, "magnetic_order": "none"}, "notes_on_the_results": {"notes": ["The conductivity would be 19% higher without four-phonon scattering, and 1% lower in the relaxation-time approximation.", "Our own correction for the longest sound waves, which phono3py's mesh samples poorly, gives 7% of the conductivity.", "The grains' walls are taken to scatter every phonon. The conductivity in grains includes 0.29 W/(m K) of tunnelling, which was calculated again with the walls' scattering added to the modes' widths. The values by axis within one grain include tunnelling.", "Tunnelling isn't calculated again for the mean values without four-phonon scattering and with one isotope of each element, but is held at 0.29 W/(m K).", "By the fitted force constants, the lowest optical mode at Γ is 53 cm⁻¹, with 96% of its kinetic energy on Se; and the lowest mode of the waves that double the cell, at q = (1/2, 1/2, 1/2), is 25 cm⁻¹, with 99% of its kinetic energy on Se. Under 40 cm⁻¹ the fit can be off by tens of cm⁻¹, and can hide a weak instability. A mode can be low because its atoms are heavy, so these shares needn't show which atom is held most loosely.", "At 600 K its phonons are strongly damped. Heat then also shifts their frequencies, which is left out, and can change the value by a third or more.", "A separate calculation of its harmonic spectrum, by frozen waves, found no imaginary mode at its own wavevectors.", "The remaining notes are on the crystal's structure and ground state.", "At its size, the gap in r²SCAN is typically 20 to 40% too narrow, by our tests, and can be under half the real one."]}, "run_times": {"this_property": ["Drawing of randomly displaced supercells: 2 s on 4 vCPUs (AMD EPYC).", "r²SCAN single point, 122 runs: from 10 s (48 atoms, 12 k-points) to 55 s (60 atoms, 18 k-points) on 16 vCPUs, summing to 59 min.", "r²SCAN DFPT permittivity and Born charges with their ground state (12 atoms, 64 k-points, further k-points of its own for the field's response): 47 s on 16 vCPUs (AMD EPYC).", "phono3py and FourPhonon, phonon Boltzmann transport with three-phonon scattering and randomly sampled four-phonon processes, after a fit of force constants to given forces (12 atoms, 810 three-phonon q-points): 6.1 min on 16 vCPUs (AMD EPYC).", "Together these used 18 vCPU-hours."]}}